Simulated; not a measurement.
{"formula": "Pt3Ag", "space_group": "Pm-3m", "property": "surface energy and work function", "of": {"face": "(1 0 0)", "terminations": ["PtAg, with 2 Pt at 1.98 Å beneath it as cut", "2 Pt, with PtAg at 1.98 Å beneath it as cut"]}, "method": {"name": "r²SCAN on a slab", "program": "dft", "known_error": "In our r²SCAN tests, work functions were 0.2 eV too low on average and up to 0.7 (37 faces of 16 crystals), and five elements' mean surface energies within 21% of measurement; compounds' are untested."}, "notes": ["The surface stress is rough: in our test on one face of a metal, it went from 0.8 to 1.9 N/m with the mesh and the thickness.", "The cut breaks 25.4 Pt–Ag (2.81 Å) and 25.4 Pt–Pt (2.81 Å) bonds per nm², for the two new faces together.", "The slab's two sides differ, so its energy and stress are their means, and any pair of numbers is in the order of the terminations.", "The slab is bare and stoichiometric. A learned potential (PET-OMat) chose its cut and starting positions, from which r²SCAN relaxed it, with its middle held. A reconstruction may have been missed, and no other thickness was tried.", "The values leave out spin–orbit coupling.", "The remaining notes are on the crystal's structure and ground state.", "A real form can lie above another if it is made at high pressure or temperature. DFT can also misrank two forms, as r²SCAN puts rutile above anatase, and hcp Co above bcc."], "caution": "The crystal's structure or ground state is in some doubt; see the notes after the results.", "values": {"mean_surface_energy_J_per_m2": 1.82, "work_function_eV": [5.04, 5.73], "mean_tensile_surface_stress_averaged_over_directions_N_per_m": 2.8, "outer_atoms_move_out_from_slab_middle_A": [{"Pt": -0.18, "Ag": 0.17}, {"Pt": -0.06}]}, "structure": {"cell": {"a": 3.968}, "sites": [["Pt", "3c", 0, 0.5, 0.5], ["Ag", "1a", 0, 0, 0]], "relaxed_in": "r²SCAN", "starting_structure": "a calculated one from the Materials Project", "slab": {"atoms": 16, "thickness_A": 15.9, "surface_cell": {"a": 3.97, "b": 3.97, "gamma": 90.0}}}, "ground_state": {"method": "r²SCAN", "program": "dft", "energy_above_hull_meV_per_atom": 44, "magnetic_order": "none"}, "notes_on_the_results": {"notes": ["The remaining notes are on the crystal's structure and ground state.", "Another structure of this formula, one from Alexandria in space group R-3m, lies 16 meV per atom below the crystal."]}, "run_times": {"this_property": ["The learned potential PET-OMat, first guess at the structure, which DFT may not use (4 atoms): 8 s on 4 vCPUs (AMD EPYC).", "The learned potential PET-OMat, screening and relaxations of candidate slabs, 3 runs (at most 112 atoms): from 27 s (1 face) to 97 s (8 faces) on 16 vCPUs, summing to 2.5 min.", "r²SCAN relaxation in a fixed cell (28 atoms, 49 k-points, cell with vacuum, 4 steps): 8 s on one H100 GPU.", "r²SCAN relaxation in a fixed cell, 3 runs (cell with vacuum, 4 steps): from 58 s (16 atoms, 100 k-points) to 5.3 min (48 atoms, 35 k-points) on 16 vCPUs (AMD EPYC), summing to 9.4 min.", "r²SCAN single point, 6 runs: from 13 s (4 atoms, 3,332 k-points) to 2.6 min (8 atoms, 1,680 k-points) on 4 vCPUs, summing to 7.2 min.", "r²SCAN single point, 2 runs (cell with vacuum): 1.7 min (24 atoms, 140 k-points) and 2.7 min (48 atoms, 70 k-points) on 16 vCPUs.", "Together these used 4.8 vCPU-hours and 8 s of an H100.", "These runs were for 4 cuts of its faces together."]}}